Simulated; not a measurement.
{"formula": "Ca6Au5Ge", "space_group": "Cmmm", "property": "orbital make-up of the electronic states", "method": {"name": "r²SCAN, with Löwdin's projections of the states", "program": "our DFT code", "known_error": "In our tests on 61 crystals, our DFT code and VASP agreed within 0.05 eV on a centre and 1 point on a share nine times in ten, but another choice of orbitals often changes a share by 10 to 60% of itself, and typically moves a centre by 0.1 eV, or by 0.3 for an early metal's d and 0.7 for a metal's p."}, "notes": ["Our DFT code projects the states on free atoms' orbitals, made orthogonal by Löwdin's method, and our own script averages over energy, so counts and shares are approximate.", "A shell's centre is the mean energy of the middle 80% of its filled states, over all its element's atoms, and its marks are the means around their 10% and 90% points. Its count includes its share of the bonds, so a formally empty shell has one too.", "Energies are from the Fermi level, and states are counted down to −12 eV, or −17 for Ge 4s and Ge 4p. A shell may have gaps between its marks, so its centre is a mean and needn't be a level. Weight in a distant band can pull a mark far out, and the centre too.", "Densities of states are of both spins, and are converged to about 5%, except beside narrow peaks and in dips. Those at the Fermi level are averaged over about 0.1 eV, so beside a steep edge they take in its tail.", "The empty d shell of Ca is projected on for the shares, and not for the counts.", "The d shell of Ca is wide enough to take in part of the neighbours' states, so its weight at the Fermi level can be too high.", "These states are calculated without spin–orbit coupling, which would split Au 5d."], "caution": "Some of these results are doubtful; see the notes after them.", "values": {"filled_shells": {"Au 5d": {"electrons_per_atom": 9.9, "centre_eV": -4.63, "lower_mark_eV": -5.1, "upper_mark_eV": -4.0}, "Ge 4s": {"electrons_per_atom": 1.7, "centre_eV": -7.87, "lower_mark_eV": -8.3, "upper_mark_eV": -4.5}, "Ge 4p": {"electrons_per_atom": 4.1, "centre_eV": -1.42, "lower_mark_eV": -4.1, "upper_mark_eV": -0.4}}, "states_at_the_fermi_level_per_eV_per_atom": 0.48, "mean_states_per_eV_per_atom_in_ranges_from_the_fermi_level": {"−1.5 to 0 eV": 0.4, "−0.3 to 0 eV": 0.48, "0 to 0.3 eV": 0.52, "0 to 1.5 eV": 0.46}, "shares_at_the_fermi_level_percent": {"Ca 3d": 45, "Ge 4p": 8, "Au 5d": 4, "the rest": 43}, "states_at_the_fermi_level_per_eV_per_atom_of_its_element": {"Ca 3d": 0.43, "Au 5d": 0.041, "Ge 4s": 0.022, "Ge 4p": 0.49}}, "structure": {"cell": {"a": 5.063, "b": 15.185, "c": 7.349}, "sites": [["Ca", "4k", 0, 0, 0.2509], ["Ca", "8n", 0, 0.3348, 0.2522], ["Au", "2b", 0.5, 0, 0], ["Au", "4i", 0, 0.1676, 0], ["Au", "4j", 0, 0.1666, 0.5], ["Ge", "2c", 0.5, 0, 0.5]], "relaxed_in": "r²SCAN", "starting_structure": "a calculated one from the Alexandria database"}, "ground_state": {"method": "r²SCAN", "program": "our DFT code", "energy_above_hull_meV_per_atom": 44, "magnetic_order": "none"}, "notes_on_the_results": {"notes": ["Within 1.5 eV of the Fermi level the density of states, per eV and atom and averaged over about 0.1 eV, is highest (0.55) at +0.15 eV. Within 1.5 eV of the Fermi level it is lowest (0.26) at the lower end of that range.", "The rest of the states lies in shells that aren't named, such as most elements' outer s, or in no orbital, as between the atoms. At the Fermi level it is so large that the named shells are a poor description. Most metals' empty p shells aren't projected on, so their neighbours' counts and shares take in part of that weight.", "The remaining notes are on the crystal's structure and ground state.", "The crystal's relaxation began in space group P2/m with 12 atoms in the primitive cell, and ended within 0.03 Å of the higher symmetry of space group Cmmm."]}, "run_times": {"this_property": ["Our DFT code, r²SCAN single point with density of states, 2 runs (12 atoms, 200 k-points, 1,134-point k-mesh for the density of states): 48 to 57 s each on 16 vCPUs (AMD EPYC).", "Of these, the runs added for the analysis of the shells (methods run: r²SCAN) used 13 vCPU-minutes.", "Of these, the runs added for the analysis of the Fermi level (methods run: r²SCAN) used 15 vCPU-minutes.", "A calculation may also rest on runs that weren't added for it."]}}